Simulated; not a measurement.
{"formula": "Na2IrO3", "space_group": "C2/m", "property": "the optical frequencies, with the atoms that move in each", "method": {"name": "lattice dynamics at Γ, starting from the crystal as relaxed in r²SCAN", "program": "our DFT code", "run_in": "r²SCAN", "as_run": ["Our DFT code calculated the vibrations at Γ from displacements in r²SCAN, for the relaxed crystal, in its magnetic order."], "in_general": "The harmonic frequencies at the zone centre of the primitive cell are calculated in the ground state's own method and magnetic order, for a metal or an insulator. They leave out the longitudinal shift, anharmonicity and the rest of the zone, so they can't show that a crystal is stable. Against 15 or more crystals' measurements, r²SCAN's and HSE06's highest frequency was typically 2 or 3% off, more if soft. Our DFT code gives the force constants, or VASP the forces on displaced atoms, from which our own scripts take them. The scripts impose the crystal's symmetry and the acoustic sum rule, and find the modes.", "caveats": ["The ground state's runs didn't search the filling of the open d or f shell, so a state of lower energy, perhaps with a gap, may have been missed."]}, "notes": ["Our DFT code calculated the vibrations at Γ from displacements in r²SCAN, for the relaxed crystal, in its magnetic order."], "structure": {"cell": {"a": 5.471, "b": 9.458, "c": 5.545, "beta": 109.6}, "sites": [["Na", "2a", 0, 0, 0], ["Na", "2d", 0, 0.5, 0.5], ["Na", "4g", 0, 0.3404, 0], ["Ir", "4h", 0, 0.167, 0.5], ["O", "4i", 0.2025, 0, 0.707], ["O", "8j", 0.2456, 0.1848, 0.2948]], "relaxed_in": "r²SCAN", "starting_structure": "a calculated one from the Materials Project"}, "values": {"lowest_optical_vibration_at_Γ_in_cm⁻¹": 122, "highest_vibration_at_Γ_without_the_longitudinal_shift_in_cm⁻¹": 577}, "notes_on_the_results": {"notes": ["Optical vibrations at Γ in cm⁻¹, each with the element that has the largest share of its kinetic energy: 122 (87% Na), 151 (88% Na), 153 (77% Na), 157 (80% Ir), 176 (85% Na), 196 (65% Ir), 203 (87% Ir), 203 (88% Na), 213 (87% Na), 236 (71% Na), 239 (57% Na), 250 (84% Na), 267 (96% Na), 267 (88% Na), 280 (88% Na), 371 (68% O), 371 (96% O), 372 (86% O), 397 (91% O), 398 (90% O), 417 (97% O), 423 (83% O), 433 (73% O), 451 (94% O), 452 (100% O), 454 (98% O), 462 (98% O), 481 (98% O), 484 (98% O), 498 (81% O), 516 (92% O), 518 (91% O), 577 (100% O).", "Each element's frequency in cm⁻¹, if one of its atoms moved in every primitive cell, all in step, with the other atoms held, as a root mean square over sites and directions: Na 235, Ir 210 and O 436. The root mean square of all the frequencies at Γ, with the three acoustic ones as zero, is 348 cm⁻¹."]}, "run_times": {"this_calculation": ["Our DFT code, r²SCAN finite-difference Γ-point phonons with their ground state (24 atoms, 384 k-points, spin-polarised): 66 min on 16 vCPUs (AMD EPYC)."]}}